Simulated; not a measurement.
{"formula": "Li3La2AlSn4", "space_group": "P-4m2", "property": "plasma frequency and Fermi velocity", "method": {"name": "r²SCAN", "program": "The DFT code and BoltzTraP2 26.3.1", "known_error": "In our tests on 28 metals, its plasma frequencies missed the measured ones by 13% in the median and were mostly too high, most of all in the magnets Fe and FeSn, at 1.7 and 2.6 times the measured."}, "notes": ["The sums over the Fermi surface are at 300 K, without spin–orbit coupling. The plasma frequency is Drude's, unscreened. All electrons are taken to have one mean free path λ, which isn't calculated. Correlations that make electrons heavier are left out."], "caution": "Some of these results are doubtful; see the notes after them.", "structure": {"cell": {"a": 4.512, "c": 11.472}, "sites": [["Li", "1a", 0, 0, 0], ["Li", "2g", 0, 0.5, 0.3686], ["La", "2g", 0, 0.5, 0.7419], ["Al", "1b", 0.5, 0.5, 0], ["Sn", "1c", 0.5, 0.5, 0.5], ["Sn", "1d", 0, 0, 0.5], ["Sn", "2g", 0, 0.5, 0.1429]], "relaxed_in": "r²SCAN", "starting_structure": "a calculated one from the Alexandria database"}, "values": {"plasma_frequency_eV": 2.24, "rms_fermi_velocity_1e5_m_per_s": 7.0, "resistivity_times_mean_free_path_1e-16_ohm_m2": 77.9, "lowest_plasma_frequency_eV": 1.02, "highest_plasma_frequency_eV": 2.65, "resistivity_times_mean_free_path_along_best_axis_1e-16_ohm_m2": 58.2, "resistivity_times_mean_free_path_along_worst_axis_1e-16_ohm_m2": 243}, "ground_state": {"method": "r²SCAN", "program": "dft", "energy_above_hull_meV_per_atom": 0, "magnetic_order": "none"}, "notes_on_the_results": {"notes": ["The plasma frequency is 2.65 eV in the ab plane and 1.02 along c, with a root mean square of 2.24. On their own k-mesh, these sums have 0.091 states per eV and atom at the Fermi level.", "The resistivity times λ is 58.2 × 10⁻¹⁶ Ω m² in the ab plane and 243 along c, with a harmonic mean of 77.9.", "These figures aren't quite converged: between the two densest k-meshes that were used, the lowest, the middle and the highest plasma frequency differ by 0.01, 0.10 and 0.10 eV, and their root mean square by 4%.", "A check of the slopes at some points suggests that the interpolation makes the plasma frequency about 3% too low."]}, "run_times": {"this_property": ["r²SCAN single point with band energies (10 atoms, 196 k-points, bands at 42 k-points): 13 s on 4 vCPUs (AMD EPYC).", "r²SCAN single point with band energies, 16 runs (10 atoms, 196 k-points): from 11 s (bands at 98 k-points) to 1.9 min (bands at 2,700 k-points) on 16 vCPUs, summing to 13 min.", "BoltzTraP2, band interpolation and Boltzmann transport, 5 runs (10 atoms, 4 bands): from 3 s (42 irreducible k-points) to 14 s (1,440 irreducible k-points) on 4 vCPUs, summing to 31 s.", "BoltzTraP2, band interpolation and Boltzmann transport, 2 runs (10 atoms, 4 bands): 82 s (3,927 irreducible k-points) and 9.8 min (10,800 irreducible k-points) on 32 vCPUs.", "Together these used 9.5 vCPU-hours."]}}